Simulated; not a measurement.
{"formula": "SrAgF4", "space_group": "I4_1/a", "property": "magnetic ordering temperature, exchange couplings and magnons", "method": {"name": "r²SCAN fit to collinear orders' energies, with a classical Monte Carlo", "program": "The DFT code and UppASD 6.0.2", "known_error": "Our tests had too few crystals with such spins to give its error."}, "notes": ["The couplings are from the energies of collinear orders, with the relaxed crystal held. 11 runs were made, in cells of up to 24 atoms. The k-meshes have 30 to 64 points.", "The magnons are from linear spin-wave theory without anisotropy.", "The Curie–Weiss temperature is much rougher than an ordering temperature, and can have the wrong sign where couplings compete.", "A coupling's neighbours are the number of such pairs that an atom of its first site has, on average.", "With the same couplings, quantum spins S would have mean-field and Curie–Weiss temperatures (S + 1)/S times as large as these classical ones.", "The remaining notes are on the crystal's structure and ground state.", "r²SCAN can choose the wrong magnetic order, or give one to a crystal that really has none."], "caution": "The crystal's structure or ground state is in some doubt; see the notes after the results.", "structure": {"origin_choice": 2, "cell": {"a": 5.982, "c": 10.001}, "sites": [["Ag", "4a", 0, 0.25, 0.125], ["Sr", "4b", 0, 0.25, 0.625], ["F", "16f", 0.1348, 0.0679, 0.8403]], "relaxed_in": "r²SCAN", "starting_structure": "a calculated one from the Alexandria database"}, "values": {"neel_temperature_K": 4.8, "mean_field_temperature_K": 6.1, "curie_weiss_temperature_K": -6.1, "model_keeps_the_order": true, "magnon_bandwidth_meV": 3.1, "fastest_magnon_speed_km_per_s": 2.0, "slowest_magnon_speed_km_per_s": 1.2, "mean_spins_with_what_they_induce_μB": {"Ag": 1.0}, "chief_couplings": [{"pair": "Ag–Ag", "distance_Å": 3.9, "neighbours": 4, "spins": "opposed", "J_meV": -0.09}, {"pair": "Ag–Ag", "distance_Å": 7.14, "neighbours": 4, "spins": "opposed", "J_meV": -0.31}]}, "ground_state": {"method": "r²SCAN", "program": "dft", "energy_above_hull_meV_per_atom": 85, "magnetic_order": "antiferromagnetic"}, "notes_on_the_results": {"notes": ["They are fitted to E = −Σ J e·e over pairs of unit vectors, so a positive J favours parallel spins. There are 4 couplings, out to 7.1 Å, which take in those of longer bonds. Of the couplings, 2 are too small to tell from none, and taken as none. The fit has no separate term for one bond within that reach, at 7.14 Å, so its coupling is either missing or taken in by others. The fit misses the energies by 0.04 meV per spin, where those energies span 1.6 meV per spin. So large a misfit could hide weak couplings that matter, so the results are rough. Divalent silver is like divalent copper, for which KCuF₃ came out over four times too warm, and it has hardly been tested here.", "All of one atom's couplings add up to: Ag +1.57 meV. In such a sum each counts as positive where it favours this order. In the model, parallel spins lie 1.6 meV per spin above this order, with the structure held.", "In the model this order is stable against every small turn, so no spiral, canting or other order lies lower.", "The remaining notes are on the crystal's structure and ground state.", "The crystal lies 85 meV per atom above another structure of this formula, one built by analogy with a form of SrCuF₄, in space group I4/mcm.", "Without a U, the gap in r²SCAN of a compound with moments on an open d shell can be several times too narrow."]}, "run_times": {"this_property": ["r²SCAN single point, 4 runs (spin-polarised): from 13 s (12 atoms, 4×4×4 k-mesh) to 50 s (24 atoms, 36 k-points) on 4 vCPUs (Intel Xeon), summing to 1.8 min.", "r²SCAN single point, 7 runs (24 atoms, spin-polarised): from 5 s to 16 s (both of those: 30 k-points) on 16 vCPUs, summing to 76 s.", "UppASD, classical Heisenberg Monte Carlo temperature scan with the model's ground state and spin waves (2 spins and 8 couplings per cell, supercells of some thousands of spins): 17 s on 16 vCPUs (Intel Xeon).", "Together these used 32 vCPU-minutes."]}}